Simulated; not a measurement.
{"film": "amorphous ZnSnO₃", "gas": "H₂O", "bond": "Zn–O", "reaction": "Zn–O + H₂O → Zn–OH + H–O", "method": "Plane-wave PAW DFT in VASP 6.6.1, at Γ, in fixed periodic cells with one molecule and no spin. The learned potential PET-MAD, with D3(BJ), proposed paths from each bond's roomiest sides, chose the bonds that DFT repeats, and chose the optimiser's steps. r²SCAN+rVV10 converged every minimum and saddle on its own forces at 400 eV, and relaxed down both sides of each saddle. Vibrations, and the energies that an outcome or a doubt quotes, are also at those settings. The other energies are single points at those structures, at 600 eV and with harder PAW datasets for most non-metals, in r²SCAN+rVV10, r²SCAN, rev-vdW-DF2 and PBE0-D3(BJ), of which the last three may prefer other structures. The top and the products were also tried as a triplet and with opposed spins, in r²SCAN+rVV10.", "cells": "The film is modelled by 6 periodic cells, with no surface, which were chosen from 8 for a low energy and a wide gap. First the learned potential PET-MAD-S 1.6 quenched them from the melt at a median of about 60 K/ps, with springs to keep hot anions from pairing. r²SCAN, in an earlier build of our DFT code, then aged each by keeping whichever of over 100 local disturbances lowered it, and r²SCAN+rVV10 relaxed it to zero stress. This record uses 2 of them, with their atoms relaxed again in VASP.", "atoms_in_a_cell": {"O": 63, "Sn": 21, "Zn": 21}, "check_against_measurements": "These reactions missed our check against the literature, which is thin, and covers only H₂O and H₂ at Si–O, Ge–O, Si–Si and Si–N. With zero-point energies, r²SCAN+rVV10's lowest energies of reaction were 0.5 to 1.6 eV under four measured enthalpies, in silica, a sodium silicate and amorphous silicon, with one sign right. That mean error of 1.1 eV, or 530% of their size, misses both our first mark of 35% and the looser 0.3 eV that replaced it. Looking afterwards, we found each measured value between our lowest and typical ones, so these quickly made cells' most strained bonds are probably weaker than those that such measurements see. Only two of three measured orders were right, as H₂ came out harder to free from silicon than from its nitride. Two barriers met their mark of 25% on average, which says little: H₂'s release from silicon was 36% too high, and SiO₂'s typical barrier for H₂O matched a value that a model only extrapolates from the growth of cracks.", "known_errors": "In 14 such reactions of small molecules, all four functionals put the top too low against CCSD(T), by 0.16 to 0.23 eV on average (12 to 18%). So their agreement doesn't bound the error, and a rate may be 10³ to 10⁴ times too high at 25 °C, though tunnelling would raise the true one. Their energies of reaction were 0.03 to 0.05 eV off (4 to 8%). At 26 bonds in films, none of them a sulphide or selenide, our second DFT code agreed in r²SCAN+rVV10 to about 0.01 eV (1 to 2%). So did a 2×2×2 mesh, but for In₂O₃ and silicon's Si–Si, where it was 0.05 to 0.08 eV higher (3 to 13%). The search can miss the molecule's lowest pose near a bond, which leaves a barrier too low. The rest is by the learned potential. In a cell twice as wide, tops moved by 0.05 eV on average (3%) and products by 0.08 eV (13%), mostly down. The choice of random bonds leaves a typical value unsure by about 0.2 eV (11% of a top, and 27% of an energy of reaction), and a lowest value depends on these cells' few most strained bonds. The search is less sure in a film with a metal. In three of six such cases, twice the effort found a top or products 0.3 to 0.4 eV lower (about half the lowest values' mean size). It moved medians by up to 0.4 eV (45% of their mean size) for H₂O, and by up to 1.9 eV (160%) for HBr in Al₂O₃, so a large molecule's typical values in a dense film mean little.", "definitions": "The molecule H–Y splits across one of the film's bonds M–X, to give M–Y and X–H. Here M is Zn, X is O, and Y is the molecule's O. At a metal, Y usually ends among several cations, of which M is only one and needn't be the nearest, so a film's different bonds can give much the same products. Energies over the free gas include the strain of making room in a cell of fixed volume, which a surface would spare, and which can outweigh the bonds' own energies in a dense film or for a large molecule. The molecule reacts alone, inside the film. A second molecule, a surface, a charge or a radical can lower the barrier greatly. Other reactions, as where H goes to an atom that isn't bonded to M, weren't searched, and may be easier or end lower. These products too may lie lower once they have moved further apart. The top is the path's highest saddle, and the barrier counts from the lowest minimum found before it, which is usually the intact molecule near the bond or bound to M. Its way through the film to that minimum isn't included, and may be the slower step. The potential also proposed other forms of the molecule and of the products near the path's two ends, and the ways between those and the path weren't followed. The energy of reaction is that of the products' lowest form found. Where the film relaxed lower once the gas was taken away, energies count from that. Rates are for one bond, by harmonic transition-state theory, with no tunnelling or back reaction. Only the molecule, M, X and X's own H vibrate, none more softly than 60 cm⁻¹. A prefactor goes with the barrier as given, and so holds the zero-point term. The rate at 1 bar is the rate once there times the chance that a molecule is there, in equilibrium with an ideal gas, and free energies have each gas at 1 bar. The film needn't last at these temperatures.", "search": "The cells have 145 such bonds. The potential searched 16 at random, and 16 more whose tops or products were their cell's lowest in a quicker look at the rest. At the random ones it found a saddle at 9, products that didn't last at 3, the molecule falling apart once it was put there at 2, other bonds reacting too or instead at 1 and the molecule splitting at another bond first at 1. Those counts aren't DFT's. At each bond with a barrier the potential then tried eight more poses of the intact molecule, and any in which the film had moved far or settled was passed over. DFT relaxed the lowest if it looked likely to add at least 0.08 eV and a tenth to the barrier, beyond any lasting change of the film at the path's start. ", "summary_eV": {"the lowest top over the free gas": {"r²SCAN+rVV10": -0.07, "r²SCAN": 0.2, "rev-vdW-DF2": 0.35, "PBE0-D3(BJ)": 0.04, "note": "With the gas taken from the path's start, the film relaxes to a form 0.67 eV over its first, so energies over the bare film may be too high by as much, and the barrier off by as much."}, "the barrier at the bond with the lowest top": {"r²SCAN+rVV10": 0.46, "r²SCAN": 0.47, "rev-vdW-DF2": 0.48, "PBE0-D3(BJ)": 0.48, "note": "With the gas taken from the path's start, the film relaxes to a form 0.67 eV over its first, so energies over the bare film may be too high by as much, and the barrier off by as much."}, "the lowest energy of reaction": {"r²SCAN+rVV10": -0.42, "r²SCAN": -0.1, "rev-vdW-DF2": -0.2, "PBE0-D3(BJ)": -0.15, "note": "M and X stay bonded."}, "a typical top over the free gas": {"r²SCAN+rVV10": 1.26, "r²SCAN": 1.56, "rev-vdW-DF2": 1.55, "PBE0-D3(BJ)": 1.4, "note": "It's over 3 bonds. A doubt at one of them: It isn't known whether the film goes back to what it was once the gas is taken away. The path's stretches weren't all joined by saddles' own descents, so it may have a further hump. A doubt at one of them: It isn't known whether the film goes back to what it was once the gas is taken away."}, "a typical barrier": {"note": "None is given at a metal, where it would mostly measure dragging a bound molecule from another cation to a crowded bond."}, "a typical energy of reaction": {"r²SCAN+rVV10": 0.57, "r²SCAN": 0.87, "rev-vdW-DF2": 0.88, "PBE0-D3(BJ)": 0.74, "note": "It's over 3 bonds. A doubt at one of them: It isn't known whether the film goes back to what it was once the gas is taken away. A doubt at one of them: It isn't known whether the film goes back to what it was once the gas is taken away."}}, "methods_agree_on": {"the sign of the lowest energy of reaction": true, "the sign of a typical energy of reaction": true, "the order of the bonds' tops": true, "the order of their energies of reaction": true}, "bonds": [{"cell": 1, "atoms_M_and_X": [95, 49], "chosen_for": "being typical", "outcome": "The path has one saddle. The barrier counts from another minimum of the molecule's, which lies 0.24 eV under the path's start. That one's relaxation stopped short of convergence, with a largest force of 0.05 eV/Å. The molecule rests on another atom than M, and the barrier includes its move from there, where it may split more easily.", "over_the_free_gas_and_the_bare_film_eV": {"before the top": {"r²SCAN+rVV10": 0.41, "r²SCAN": 0.73, "rev-vdW-DF2": 0.53, "PBE0-D3(BJ)": 0.66}, "top": {"r²SCAN+rVV10": 0.91, "r²SCAN": 1.22, "rev-vdW-DF2": 1.08, "PBE0-D3(BJ)": 1.12}, "products": {"r²SCAN+rVV10": 0.58, "r²SCAN": 0.88, "rev-vdW-DF2": 0.86, "PBE0-D3(BJ)": 0.75}}, "barrier_eV": {"r²SCAN+rVV10": 0.5, "r²SCAN": 0.5, "rev-vdW-DF2": 0.55, "PBE0-D3(BJ)": 0.46}, "r²SCAN+rVV10": {"zero-point_energies_to_add_eV": {"before the top": 0.07, "top": 0.1, "products": 0.13}, "top's_imaginary_wavenumber_with_the_rest_of_the_film_held_per_cm": 112, "bare_film": {"M's_neighbours_Å": "O 1.91, O 1.93, O 2.01, O 2.06", "X's_neighbours_Å": "Zn 2.01, Sn 2.04, Zn 2.06, Zn 2.09", "angles_at_X_from_M_degrees": [86, 109, 118], "distances_Å": {"M–X": 2.06}, "Bader_charges": {"M": 1.3, "X": -1.29}, "gap_at_Γ_eV": {"r²SCAN+rVV10": 1.24, "PBE0-D3(BJ)": 3.16}}, "before the top": {"distances_Å": {"M–X": 2.1, "M–Y": 3.03, "Y–H": 0.99, "X–H": 3.25}, "Bader_charges": {"M": 1.3, "X": -1.29, "Y": -1.33, "H": 0.64}, "Y's_neighbours_Å": "H 0.99, H 1.13, Zn 2.10, Zn 2.22", "other_bonds_changed": {"made": {"Zn–O(Y)": 1}, "parted": {"O–Zn": 1}}, "gap_at_Γ_eV": {"r²SCAN+rVV10": 1.18, "PBE0-D3(BJ)": 3.09}}, "top": {"distances_Å": {"M–X": 2.71, "M–Y": 2.79, "Y–H": 0.98, "X–H": 1.98}, "Bader_charges": {"M": 1.28, "X": -1.29, "Y": -1.32, "H": 0.66}, "other_bonds_changed": {"made": {"Sn–O(Y)": 1}, "parted": {"O–Zn": 1}}, "gap_at_Γ_eV": {"r²SCAN+rVV10": 1.13, "PBE0-D3(BJ)": 3.02}}, "products": {"distances_Å": {"M–X": 3.11, "M–Y": 2.12, "Y–H": 1.47, "X–H": 1.01}, "Bader_charges": {"M": 1.3, "X": -1.32, "Y": -1.3, "H": 0.65}, "Y's_neighbours_Å": "H 0.98, Sn 2.10, Zn 2.12", "other_bonds_changed": {"made": {"Sn–O(Y)": 1}}, "gap_at_Γ_eV": {"r²SCAN+rVV10": 1.11, "PBE0-D3(BJ)": 3.01}}, "atoms_about_M_at_the_top_Å": "Zn(M) 0.00 0.00 0.00; O 1.15 -0.49 1.40; O -1.47 0.97 -0.67; O 1.13 0.00 -1.83; O -0.95 -1.64 -1.29; H(H) 1.93 1.20 -0.53; O -2.15 -0.63 1.40; O(X) 0.66 2.63 -0.03; O(Y) 2.68 0.79 -0.05; Zn 2.46 -1.58 0.44; Zn -0.86 2.69 -1.34; Sn -0.28 3.08 1.67; H 3.52 1.01 -0.55; Sn 2.77 1.23 2.14; Zn 1.25 1.34 -3.27; O 1.53 2.87 2.52; Zn 2.44 3.63 0.04; O 4.06 -0.32 1.89; O 3.79 2.69 1.10; O 2.86 3.50 -1.86; O 4.79 0.63 -1.32; O -0.16 5.03 1.49", "rates": {"25 °C": {"log10_prefactor_per_s": 12.3, "log10_rate_once_there_per_s": 3.8, "log10_rate_at_1_bar_per_s": -12.0, "its_range_over_the_methods": [-17.3, -12.0], "free_energy_of_reaction_eV": 1.17}, "400 °C": {"log10_prefactor_per_s": 12.9, "log10_rate_once_there_per_s": 9.2, "log10_rate_at_1_bar_per_s": -2.9, "its_range_over_the_methods": [-5.2, -2.9], "free_energy_of_reaction_eV": 1.84}, "900 °C": {"log10_prefactor_per_s": 13.1, "log10_rate_once_there_per_s": 11.0, "log10_rate_at_1_bar_per_s": 0.4, "its_range_over_the_methods": [-1.0, 0.4], "free_energy_of_reaction_eV": 2.69}}}}, {"cell": 1, "atoms_M_and_X": [96, 14], "chosen_for": "low products", "outcome": "The path has one saddle. The molecule rests on another atom than M, and the barrier includes its move from there, where it may split more easily. The products' lowest form is 0.14 eV under the path's own end. M and X stay bonded in the products.", "over_the_free_gas_and_the_bare_film_eV": {"before the top": {"r²SCAN+rVV10": -0.6, "r²SCAN": -0.28, "rev-vdW-DF2": -0.43, "PBE0-D3(BJ)": -0.36}, "top": {"r²SCAN+rVV10": 1.0, "r²SCAN": 1.33, "rev-vdW-DF2": 1.07, "PBE0-D3(BJ)": 1.37}, "products": {"r²SCAN+rVV10": -0.42, "r²SCAN": -0.1, "rev-vdW-DF2": -0.2, "PBE0-D3(BJ)": -0.15}}, "barrier_eV": {"r²SCAN+rVV10": 1.59, "r²SCAN": 1.61, "rev-vdW-DF2": 1.49, "PBE0-D3(BJ)": 1.73}, "r²SCAN+rVV10": {"zero-point_energies_to_add_eV": {"before the top": 0.13, "top": 0.01, "products": 0.07}, "top's_imaginary_wavenumber_with_the_rest_of_the_film_held_per_cm": 630, "bare_film": {"M's_neighbours_Å": "O 1.97, O 1.98, O 1.99, O 2.06, O 2.11", "X's_neighbours_Å": "Zn 1.98, Zn 1.99, Sn 2.05, Sn 2.29", "angles_at_X_from_M_degrees": [94, 102, 108], "distances_Å": {"M–X": 1.98}, "Bader_charges": {"M": 1.31, "X": -1.26}, "gap_at_Γ_eV": {"r²SCAN+rVV10": 1.24, "PBE0-D3(BJ)": 3.16}}, "before the top": {"distances_Å": {"M–X": 2.04, "M–Y": 2.76, "Y–H": 0.99, "X–H": 3.36}, "Bader_charges": {"M": 1.31, "X": -1.26, "Y": -1.34, "H": 0.67}, "Y's_neighbours_Å": "H 0.99, H 0.99, Sn 2.50", "gap_at_Γ_eV": {"r²SCAN+rVV10": 1.2, "PBE0-D3(BJ)": 3.11}}, "top": {"distances_Å": {"M–X": 2.25, "M–Y": 2.76, "Y–H": 1.23, "X–H": 1.18}, "Bader_charges": {"M": 1.3, "X": -1.3, "Y": -1.31, "H": 0.59}, "other_bonds_changed": {"made": {"O–Sn": 1, "Sn–O(Y)": 1}, "parted": {"O(X)–Zn": 1}}, "gap_at_Γ_eV": {"r²SCAN+rVV10": 1.23, "PBE0-D3(BJ)": 3.11}}, "products": {"distances_Å": {"M–X": 2.27, "M–Y": 2.18, "Y–H": 3.23, "X–H": 1.08}, "Bader_charges": {"M": 1.34, "X": -1.33, "Y": -1.3, "H": 0.64}, "Y's_neighbours_Å": "H 0.98, Zn 2.06, Sn 2.14, Zn 2.18", "other_bonds_changed": {"made": {"O–Sn": 2, "O–Zn": 1, "Sn–O(Y)": 1, "Zn–O(Y)": 1}, "parted": {"O–Sn": 1}}, "gap_at_Γ_eV": {"r²SCAN+rVV10": 1.35, "PBE0-D3(BJ)": 3.26}}, "atoms_about_M_at_the_top_Å": "Zn(M) 0.00 0.00 0.00; O -0.70 -0.71 -1.58; O -1.17 -0.10 1.61; O -0.30 1.98 0.08; H(H) 1.01 -1.45 0.99; O 1.94 0.65 0.25; O(X) 1.35 -1.80 -0.09; H 0.93 -0.33 2.55; O(Y) 1.32 -1.13 2.14; Sn -2.24 1.55 1.12; Sn 0.85 -1.92 -2.07; Sn 3.19 -0.83 0.88; O 1.12 1.63 2.97; Sn -1.53 -1.77 2.78; Zn 1.35 -3.35 1.97; O 0.21 -4.33 0.68; O -0.14 -3.22 3.20; O 3.80 0.15 2.55; O 4.19 -1.87 -0.55; O 3.29 -2.79 1.77; O 2.34 -4.14 -1.11", "rates": {"25 °C": {"log10_prefactor_per_s": 14.9, "log10_rate_once_there_per_s": -12.0, "log10_rate_at_1_bar_per_s": -12.3, "its_range_over_the_methods": [-18.4, -12.3], "free_energy_of_reaction_eV": 0.11}, "400 °C": {"log10_prefactor_per_s": 14.0, "log10_rate_once_there_per_s": 2.1, "log10_rate_at_1_bar_per_s": -2.9, "its_range_over_the_methods": [-5.7, -2.9], "free_energy_of_reaction_eV": 0.78}, "900 °C": {"log10_prefactor_per_s": 13.7, "log10_rate_once_there_per_s": 6.9, "log10_rate_at_1_bar_per_s": 0.4, "its_range_over_the_methods": [-1.2, 0.4], "free_energy_of_reaction_eV": 1.63}}}}, {"cell": 1, "atoms_M_and_X": [96, 41], "chosen_for": "being typical", "outcome": "The path has 2 saddles. On the way H rests on another atom than X. The barrier counts from another minimum of the molecule's, which lies 0.15 eV under the path's start.", "over_the_free_gas_and_the_bare_film_eV": {"before the top": {"r²SCAN+rVV10": 0.9, "r²SCAN": 1.19, "rev-vdW-DF2": 1.23, "PBE0-D3(BJ)": 0.99}, "top": {"r²SCAN+rVV10": 1.24, "r²SCAN": 1.53, "rev-vdW-DF2": 1.56, "PBE0-D3(BJ)": 1.37}, "products": {"r²SCAN+rVV10": 0.92, "r²SCAN": 1.23, "rev-vdW-DF2": 1.18, "PBE0-D3(BJ)": 1.17}}, "barrier_eV": {"r²SCAN+rVV10": 0.34, "r²SCAN": 0.34, "rev-vdW-DF2": 0.32, "PBE0-D3(BJ)": 0.38}, "r²SCAN+rVV10": {"zero-point_energies_to_add_eV": {"before the top": 0.08, "top": 0.08, "products": 0.13}, "top's_imaginary_wavenumber_with_the_rest_of_the_film_held_per_cm": 245, "each_step's_start,_saddle_and_end_over_the_path's_start,_at_the_search's_settings,_eV": [[0.0, 0.21, -0.68], [-0.43, -0.07, -0.08]], "bare_film": {"M's_neighbours_Å": "O 1.97, O 1.98, O 1.99, O 2.06, O 2.11", "X's_neighbours_Å": "Sn 1.98, Sn 2.02, Zn 2.06, Zn 2.28", "angles_at_X_from_M_degrees": [104, 109, 110], "distances_Å": {"M–X": 2.06}, "Bader_charges": {"M": 1.31, "X": -1.28}, "gap_at_Γ_eV": {"r²SCAN+rVV10": 1.24, "PBE0-D3(BJ)": 3.16}}, "before the top": {"distances_Å": {"M–X": 2.04, "M–Y": 2.1, "Y–H": 0.99, "X–H": 3.27}, "Bader_charges": {"M": 1.34, "X": -1.27, "Y": -1.33, "H": 0.64}, "Y's_neighbours_Å": "H 0.99, H 1.11, Zn 2.10, Sn 2.21", "other_bonds_changed": {"made": {"O–Zn": 1, "Sn–O(Y)": 1}}, "gap_at_Γ_eV": {"r²SCAN+rVV10": 0.92, "PBE0-D3(BJ)": 2.82}}, "top": {"distances_Å": {"M–X": 2.51, "M–Y": 2.13, "Y–H": 1.55, "X–H": 1.03}, "Bader_charges": {"M": 1.3, "X": -1.31, "Y": -1.3, "H": 0.64}, "other_bonds_changed": {"made": {"O–Zn": 1, "Sn–O(Y)": 1}, "parted": {"O–Sn": 1}}, "gap_at_Γ_eV": {"r²SCAN+rVV10": 1.07, "PBE0-D3(BJ)": 2.97}}, "products": {"distances_Å": {"M–X": 2.61, "M–Y": 2.0, "Y–H": 3.69, "X–H": 0.98}, "Bader_charges": {"M": 1.31, "X": -1.27, "Y": -1.27, "H": 0.63}, "Y's_neighbours_Å": "H 0.98, Zn 2.00, Sn 2.20, Zn 2.21", "other_bonds_changed": {"made": {"O–Zn": 3, "Sn–O(Y)": 1}, "parted": {"O–Sn": 2}}, "gap_at_Γ_eV": {"r²SCAN+rVV10": 0.98, "PBE0-D3(BJ)": 2.88}}, "atoms_about_M_at_the_top_Å": "Zn(M) 0.00 0.00 0.00; O -1.07 0.45 1.50; O 1.36 -1.35 -0.24; O -1.09 -0.98 -1.33; H(H) 1.89 0.75 -0.60; O(Y) 0.95 0.59 -1.81; O 0.01 2.33 -0.15; O(X) 2.30 0.94 0.33; Sn 0.95 -1.48 -2.23; Sn -1.78 2.20 0.80; H 1.55 1.09 -2.39; Sn 1.81 2.83 0.94; O 1.21 2.20 2.76; Sn 3.89 -0.31 0.73; O 0.72 -0.62 -4.16; O 3.32 0.56 -2.75; O 1.00 2.80 -3.30; O 2.58 3.58 -0.76; Zn 3.55 2.30 -1.80; O 3.82 0.60 2.54; Zn 0.54 1.30 -4.54; O 4.82 1.25 -0.55", "rates": {"25 °C": {"log10_prefactor_per_s": 12.8, "log10_rate_once_there_per_s": 7.2, "log10_rate_at_1_bar_per_s": -17.2, "its_range_over_the_methods": [-22.6, -17.2], "free_energy_of_reaction_eV": 1.51}, "400 °C": {"log10_prefactor_per_s": 13.2, "log10_rate_once_there_per_s": 10.7, "log10_rate_at_1_bar_per_s": -5.2, "its_range_over_the_methods": [-7.6, -5.2], "free_energy_of_reaction_eV": 2.16}, "900 °C": {"log10_prefactor_per_s": 13.3, "log10_rate_once_there_per_s": 11.9, "log10_rate_at_1_bar_per_s": -0.9, "its_range_over_the_methods": [-2.3, -0.9], "free_energy_of_reaction_eV": 2.97}}}, "doubts": ["It isn't known whether the film goes back to what it was once the gas is taken away.", "Some of these results are doubtful; see the notes after them."], "notes_on_the_results": {"doubts": ["The path's stretches weren't all joined by saddles' own descents, so it may have a further hump."]}}, {"cell": 1, "atoms_M_and_X": [101, 15], "chosen_for": "a low top", "outcome": "The path has one saddle. The barrier counts from another minimum of the molecule's, which lies 0.19 eV under the path's start. The molecule rests on another atom than M, and the barrier includes its move from there, where it may split more easily.", "over_the_free_gas_and_the_bare_film_eV": {"before the top": {"r²SCAN+rVV10": -0.38, "r²SCAN": -0.09, "rev-vdW-DF2": -0.05, "PBE0-D3(BJ)": -0.27}, "top": {"r²SCAN+rVV10": 0.12, "r²SCAN": 0.4, "rev-vdW-DF2": 0.46, "PBE0-D3(BJ)": 0.24}, "products": {"r²SCAN+rVV10": 0.0, "r²SCAN": 0.28, "rev-vdW-DF2": 0.33, "PBE0-D3(BJ)": 0.14}}, "barrier_eV": {"r²SCAN+rVV10": 0.5, "r²SCAN": 0.49, "rev-vdW-DF2": 0.51, "PBE0-D3(BJ)": 0.51}, "r²SCAN+rVV10": {"zero-point_energies_to_add_eV": {"before the top": 0.13, "top": 0.06, "products": 0.1}, "top's_imaginary_wavenumber_with_the_rest_of_the_film_held_per_cm": 47, "bare_film": {"M's_neighbours_Å": "O 1.90, O 2.00, O 2.00, O 2.07", "X's_neighbours_Å": "Zn 1.92, Zn 2.00, Sn 2.02", "angles_at_X_from_M_degrees": [97, 125], "distances_Å": {"M–X": 2.0}, "Bader_charges": {"M": 1.32, "X": -1.28}, "gap_at_Γ_eV": {"r²SCAN+rVV10": 1.24, "PBE0-D3(BJ)": 3.16}}, "before the top": {"distances_Å": {"M–X": 1.98, "M–Y": 3.04, "Y–H": 1.01, "X–H": 3.49}, "Bader_charges": {"M": 1.34, "X": -1.26, "Y": -1.32, "H": 0.65}, "Y's_neighbours_Å": "H 1.00, H 1.01, Zn 2.07", "other_bonds_changed": {"made": {"O–Zn(M)": 1, "Zn–O(Y)": 1}, "parted": {"O–Zn(M)": 1}}, "gap_at_Γ_eV": {"r²SCAN+rVV10": 1.19, "PBE0-D3(BJ)": 3.1}}, "top": {"distances_Å": {"M–X": 2.48, "M–Y": 2.07, "Y–H": 1.08, "X–H": 1.35}, "Bader_charges": {"M": 1.33, "X": -1.31, "Y": -1.33, "H": 0.64}, "other_bonds_changed": {"made": {"Zn–O(Y)": 1}, "parted": {"O–Zn(M)": 1}}, "gap_at_Γ_eV": {"r²SCAN+rVV10": 1.25, "PBE0-D3(BJ)": 3.16}}, "products": {"distances_Å": {"M–X": 2.92, "M–Y": 1.92, "Y–H": 1.39, "X–H": 1.06}, "Bader_charges": {"M": 1.31, "X": -1.33, "Y": -1.31, "H": 0.65}, "Y's_neighbours_Å": "H 1.01, Zn 1.92, Zn 2.05", "other_bonds_changed": {"made": {"O–Zn(M)": 1, "Zn–O(Y)": 1}, "parted": {"O–Zn(M)": 1}}, "gap_at_Γ_eV": {"r²SCAN+rVV10": 1.18, "PBE0-D3(BJ)": 3.08}}, "atoms_about_M_at_the_top_Å": "Zn(M) 0.00 0.00 0.00; O -1.67 0.71 -0.39; O 1.88 -0.21 -0.12; O(Y) -0.14 -2.06 -0.09; H(H) -0.45 -1.76 -1.08; O -0.12 0.68 2.21; O(X) -0.67 -0.99 -2.17; H -0.99 -2.28 0.46; O 1.14 2.22 0.62; Sn 2.05 0.78 1.71; Sn -2.44 -0.09 -2.11; O -2.22 -2.65 1.06; Zn 0.48 -1.52 -3.58; O -1.92 1.47 -3.24; Zn 0.40 -4.06 -0.44; O 1.86 -3.38 -1.53; Zn -2.83 -3.47 -0.64; O -0.13 -4.26 1.53; O -1.33 -4.52 -1.25; O -0.74 -2.78 -4.41", "rates": {"25 °C": {"log10_prefactor_per_s": 13.7, "log10_rate_once_there_per_s": 5.2, "log10_rate_at_1_bar_per_s": 1.7, "its_range_over_the_methods": [-4.0, 1.7], "free_energy_of_reaction_eV": 0.56}, "400 °C": {"log10_prefactor_per_s": 13.2, "log10_rate_once_there_per_s": 9.4, "log10_rate_at_1_bar_per_s": 2.9, "its_range_over_the_methods": [0.3, 2.9], "free_energy_of_reaction_eV": 1.24}, "900 °C": {"log10_prefactor_per_s": 13.0, "log10_rate_once_there_per_s": 10.8, "log10_rate_at_1_bar_per_s": 3.3, "its_range_over_the_methods": [1.9, 3.3], "free_energy_of_reaction_eV": 2.12}}}, "doubts": ["Some of these results are doubtful; see the notes after them."], "notes_on_the_results": {"doubts": ["With the gas taken from the path's start, the film relaxes to a form 0.22 eV over its first, so energies over the bare film may be too high by as much, and the barrier off by as much."]}}, {"cell": 1, "atoms_M_and_X": [104, 60], "chosen_for": "being typical", "outcome": "The path has one saddle. The molecule rests on another atom than M, and the barrier includes its move from there, where it may split more easily. With the rest of the film held, the reacting atoms have no unstable vibration at the top, so their softest stands in for it, and any rate is rougher. The products' lowest form is 1.04 eV under the path's own end. The products' relaxation stopped short of convergence, with a largest force of 0.09 eV/Å.", "over_the_free_gas_and_the_bare_film_eV": {"before the top": {"r²SCAN+rVV10": -0.38, "r²SCAN": -0.09, "rev-vdW-DF2": -0.05, "PBE0-D3(BJ)": -0.27}, "top": {"r²SCAN+rVV10": 1.64, "r²SCAN": 1.91, "rev-vdW-DF2": 2.02, "PBE0-D3(BJ)": 1.71}, "products": {"r²SCAN+rVV10": 0.21, "r²SCAN": 0.49, "rev-vdW-DF2": 0.61, "PBE0-D3(BJ)": 0.3}}, "barrier_eV": {"r²SCAN+rVV10": 2.02, "r²SCAN": 2.01, "rev-vdW-DF2": 2.08, "PBE0-D3(BJ)": 1.98}, "r²SCAN+rVV10": {"zero-point_energies_to_add_eV": {"before the top": 0.12, "top": 0.04, "products": 0.14}, "bare_film": {"M's_neighbours_Å": "O 1.96, O 1.97, O 1.99, O 1.99", "X's_neighbours_Å": "Zn 1.91, Zn 1.96, Zn 1.96, Zn 1.99", "angles_at_X_from_M_degrees": [90, 109, 113], "distances_Å": {"M–X": 1.99}, "Bader_charges": {"M": 1.31, "X": -1.25}, "gap_at_Γ_eV": {"r²SCAN+rVV10": 1.24, "PBE0-D3(BJ)": 3.16}}, "before the top": {"distances_Å": {"M–X": 1.97, "M–Y": 3.54, "Y–H": 1.01, "X–H": 2.9}, "Bader_charges": {"M": 1.31, "X": -1.25, "Y": -1.32, "H": 0.65}, "Y's_neighbours_Å": "H 1.00, H 1.01, Zn 2.06", "other_bonds_changed": {"made": {"O–Zn": 1, "Zn–O(Y)": 1}, "parted": {"O–Zn": 1}}, "gap_at_Γ_eV": {"r²SCAN+rVV10": 1.19, "PBE0-D3(BJ)": 3.1}}, "top": {"distances_Å": {"M–X": 2.67, "M–Y": 2.72, "Y–H": 1.36, "X–H": 1.08}, "Bader_charges": {"M": 1.3, "X": -1.3, "Y": -1.32, "H": 0.62}, "other_bonds_changed": {"made": {"O–Sn": 1, "Zn–O(Y)": 2}, "parted": {"O–Zn": 1}}, "gap_at_Γ_eV": {"r²SCAN+rVV10": 1.03, "PBE0-D3(BJ)": 2.95}}, "products": {"distances_Å": {"M–X": 3.45, "M–Y": 1.96, "Y–H": 3.34, "X–H": 0.97}, "Bader_charges": {"M": 1.32, "X": -1.28, "Y": -1.31, "H": 0.6}, "Y's_neighbours_Å": "H 1.01, Zn 1.95, Zn 1.96, Zn 1.99", "other_bonds_changed": {"made": {"Zn–O(Y)": 2}}, "gap_at_Γ_eV": {"r²SCAN+rVV10": 1.28, "PBE0-D3(BJ)": 3.19}}, "atoms_about_M_at_the_top_Å": "Zn(M) 0.00 0.00 0.00; O -1.83 0.31 0.40; O 0.84 1.33 -1.07; O 1.68 -0.98 -0.11; H(H) 0.90 0.25 2.04; O -1.27 -1.73 -1.54; O(X) 0.49 -0.61 2.55; O(Y) 1.54 1.41 1.75; Zn -0.69 2.26 -1.82; O -1.28 -2.59 1.31; H 2.47 1.04 1.71; Zn 2.03 2.45 -0.04; Zn -1.06 0.67 3.08; Zn 0.34 -2.55 2.45; Zn 2.38 -0.47 3.24; O -2.36 -0.73 3.31; O 1.18 3.84 1.06; O 3.78 0.43 2.24; Zn 1.54 3.12 2.96; O 0.11 1.59 4.34", "rates": {"25 °C": {"log10_prefactor_per_s": 13.9, "log10_rate_once_there_per_s": -20.2, "log10_rate_at_1_bar_per_s": -23.6, "its_range_over_the_methods": [-30.2, -23.6], "free_energy_of_reaction_eV": 0.82}, "400 °C": {"log10_prefactor_per_s": 13.3, "log10_rate_once_there_per_s": -1.8, "log10_rate_at_1_bar_per_s": -8.3, "its_range_over_the_methods": [-11.2, -8.3], "free_energy_of_reaction_eV": 1.49}, "900 °C": {"log10_prefactor_per_s": 13.1, "log10_rate_once_there_per_s": 4.5, "log10_rate_at_1_bar_per_s": -2.9, "its_range_over_the_methods": [-4.6, -2.9], "free_energy_of_reaction_eV": 2.36}}}, "doubts": ["It isn't known whether the film goes back to what it was once the gas is taken away."]}, {"cell": 2, "atoms_M_and_X": [93, 27], "chosen_for": "a low top", "outcome": "The path has one saddle.", "over_the_free_gas_and_the_bare_film_eV": {"before the top": {"r²SCAN+rVV10": -0.53, "r²SCAN": -0.27, "rev-vdW-DF2": -0.13, "PBE0-D3(BJ)": -0.44}, "top": {"r²SCAN+rVV10": -0.07, "r²SCAN": 0.2, "rev-vdW-DF2": 0.35, "PBE0-D3(BJ)": 0.04}, "products": {"r²SCAN+rVV10": -0.29, "r²SCAN": -0.02, "rev-vdW-DF2": 0.11, "PBE0-D3(BJ)": -0.19}}, "barrier_eV": {"r²SCAN+rVV10": 0.46, "r²SCAN": 0.47, "rev-vdW-DF2": 0.48, "PBE0-D3(BJ)": 0.48}, "r²SCAN+rVV10": {"zero-point_energies_to_add_eV": {"before the top": 0.1, "top": 0.1, "products": 0.13}, "top's_imaginary_wavenumber_with_the_rest_of_the_film_held_per_cm": 407, "bare_film": {"M's_neighbours_Å": "O 1.93, O 2.01, O 2.01, O 2.36", "X's_neighbours_Å": "Sn 2.00, Zn 2.01, Sn 2.07", "angles_at_X_from_M_degrees": [98, 132], "distances_Å": {"M–X": 2.01}, "Bader_charges": {"M": 1.34, "X": -1.28}, "gap_at_Γ_eV": {"r²SCAN+rVV10": 1.22, "PBE0-D3(BJ)": 3.13}}, "before the top": {"distances_Å": {"M–X": 3.29, "M–Y": 2.03, "Y–H": 1.05, "X–H": 1.41}, "Bader_charges": {"M": 1.35, "X": -1.29, "Y": -1.32, "H": 0.63}, "Y's_neighbours_Å": "H 1.02, H 1.05, Zn 2.03", "other_bonds_changed": {"made": {"O–Sn": 3, "O–Zn": 1}, "parted": {"O–Sn": 3, "O–Zn": 1}}, "gap_at_Γ_eV": {"r²SCAN+rVV10": 1.12, "PBE0-D3(BJ)": 3.0}}, "top": {"distances_Å": {"M–X": 3.4, "M–Y": 1.99, "Y–H": 2.2, "X–H": 0.97}, "Bader_charges": {"M": 1.35, "X": -1.27, "Y": -1.31, "H": 0.6}, "other_bonds_changed": {"made": {"O–Sn": 3, "O–Zn": 1, "Zn–O(Y)": 1}, "parted": {"O–Sn": 2, "O–Zn": 1}}, "gap_at_Γ_eV": {"r²SCAN+rVV10": 1.13, "PBE0-D3(BJ)": 3.01}}, "products": {"distances_Å": {"M–X": 3.69, "M–Y": 1.97, "Y–H": 3.14, "X–H": 0.98}, "Bader_charges": {"M": 1.35, "X": -1.3, "Y": -1.32, "H": 0.64}, "Y's_neighbours_Å": "H 0.99, Zn 1.97, Zn 2.01", "other_bonds_changed": {"made": {"O–Sn": 3, "O–Zn": 1, "Zn–O(Y)": 1}, "parted": {"O–Sn": 3, "O–Zn": 2}}, "gap_at_Γ_eV": {"r²SCAN+rVV10": 1.12, "PBE0-D3(BJ)": 3.01}}, "atoms_about_M_at_the_top_Å": "Zn(M) 0.00 0.00 0.00; O(Y) -1.94 0.41 -0.09; O 1.01 1.74 -0.42; O 1.03 -0.66 -1.71; O 1.60 -1.01 0.99; O -0.70 -2.13 -0.56; O -0.34 0.42 2.31; H -1.96 1.32 -0.48; H(H) -2.40 -0.95 -1.76; Sn -0.27 -1.93 -2.54; O -1.53 2.72 -1.36; O(X) -2.02 -0.76 -2.63; O -2.79 -1.63 1.32; Sn -2.17 -0.41 2.75; Zn -3.76 -0.56 -0.13; O -0.09 -0.95 -4.36; Sn -3.15 0.80 -3.31; O -3.81 -2.70 -0.70; O -1.52 -3.48 -2.85; O -1.64 1.68 -4.21; O -4.45 0.10 -1.93", "rates": {"25 °C": {"log10_prefactor_per_s": 12.8, "log10_rate_once_there_per_s": 5.0, "log10_rate_at_1_bar_per_s": 4.5, "its_range_over_the_methods": [-2.5, 4.5], "free_energy_of_reaction_eV": 0.29}, "400 °C": {"log10_prefactor_per_s": 13.3, "log10_rate_once_there_per_s": 9.9, "log10_rate_at_1_bar_per_s": 4.7, "its_range_over_the_methods": [1.5, 4.7], "free_energy_of_reaction_eV": 0.93}, "900 °C": {"log10_prefactor_per_s": 13.5, "log10_rate_once_there_per_s": 11.6, "log10_rate_at_1_bar_per_s": 4.9, "its_range_over_the_methods": [3.1, 4.9], "free_energy_of_reaction_eV": 1.75}}}, "doubts": ["Some of these results are doubtful; see the notes after them."], "notes_on_the_results": {"doubts": ["With the gas taken from the path's start, the film relaxes to a form 0.67 eV over its first, so energies over the bare film may be too high by as much, and the barrier off by as much."]}}, {"cell": 2, "atoms_M_and_X": [95, 28], "chosen_for": "being typical", "no_result": "r²SCAN+rVV10 gave no result here. The search hadn't ended after 63 DFT calculations."}], "run_times": ["a relaxation of the film alone, in VASP, with no result: 4,453 s on 16 vCPUs (Intel Xeon).", "r²SCAN+rVV10 relaxation of the film alone, in VASP, 2 runs (105 atoms): 911 to 3,166 s each on 16 vCPUs (AMD EPYC).", "a search for the reaction's paths with the learned potential PET-MAD and D3(BJ), 2 runs (108 atoms): 5,730 to 8,393 s each on 8 vCPUs (AMD EPYC).", "r²SCAN+rVV10 search for the saddle and its two sides, in VASP, with the learned potential PET-MAD choosing the steps, 7 runs (108 atoms): 5,908 to 29,045 s each on 16 vCPUs (AMD EPYC, Intel Xeon).", "r²SCAN+rVV10 relaxation of the products, in VASP, with the learned potential PET-MAD choosing the steps, 8 runs (108 atoms): 694 to 4,056 s each on 16 vCPUs (AMD EPYC, Intel Xeon).", "r²SCAN+rVV10 relaxation of the film once the gas is taken out, in VASP, with the learned potential PET-MAD choosing the steps, 7 runs (105 atoms): 1,246 to 7,894 s each on 16 vCPUs (AMD EPYC, Intel Xeon).", "a search for the molecule's other poses with the learned potential PET-MAD and D3(BJ), 6 runs (108 atoms): 60 to 161 s each on 4 vCPUs (AMD EPYC).", "single points in r²SCAN+rVV10, then rev-vdW-DF2, then r²SCAN, then PBE0-D3(BJ), in VASP, 21 runs (3 to 108 atoms): 158 to 11,954 s each on 16 vCPUs (AMD EPYC, Intel Xeon).", "r²SCAN+rVV10 vibrations of the reacting atoms, by finite differences, in VASP, 24 runs (105 to 108 atoms): 2,113 to 18,635 s each on 16 vCPUs (AMD EPYC, Intel Xeon).", "r²SCAN+rVV10 single points with no spin, opposed spins and as a triplet, in VASP, 12 runs (108 atoms): 1,635 to 3,342 s each on 16 vCPUs (AMD EPYC, Intel Xeon).", "r²SCAN+rVV10 relaxation of the intact molecule, in VASP, with the learned potential PET-MAD choosing the steps (108 atoms): 1,451 s on 32 vCPUs (AMD EPYC).", "r²SCAN+rVV10 relaxation and vibrations of the free gas, in VASP (3 atoms): 507 s on 16 vCPUs (Intel Xeon)."]}